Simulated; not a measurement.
{"formula": "Na3Sb", "space_group": "P6_3/mmc", "property": "refractive index and optical absorption", "method": {"name": "r²SCAN+rVV10 by independent particles, moved to HSE06's gap, without excitons, local fields, phonons or spin–orbit coupling", "program": "dft", "known_error": "In our tests on 54 crystals with direct gaps over 1.2 eV, it missed the refractive index measured below the gap by 3% on average, while Abbe numbers were about a quarter too high, and absorption near the edge was often only half the measured."}, "notes": ["If p, d or f levels of Sb form a band edge, spin–orbit coupling mixes them, which can shrink the spread between polarisations.", "The onsets share the error of HSE06's gap. In our tests on 150 semiconductors to which it gave 1 to 4 eV, HSE06 missed the measured gap by 0.3 eV on average, and was up to about 1 eV too narrow in ionic ones.", "The remaining notes are on the crystal's structure and ground state.", "Without spin–orbit coupling, a narrow gap in r²SCAN+rVV10 of a compound of Sb, Te, Hg or Tl can be too wide as well as too narrow.", "With spin–orbit coupling a gap in r²SCAN+rVV10 is usually too narrow, so it needn't be nearer the real one than the gap without."], "caution": "Some of these results are doubtful; see the notes after them.", "values": {"refractive_index_at_long_wavelengths": 2.75, "electronic_permittivity": 7.55, "refractive_index_at_589_nm": 3.43, "refractive_index_at_589_nm_by_polarisation": {"across c": 3.38, "along c": 3.53}, "birefringence_at_long_wavelengths": 0.017, "birefringence_at_589_nm": 0.143, "abbe_number": null, "onset_of_direct_absorption_at_1_per_μm_eV": 1.12, "onset_above_band_gap_eV": 0.08, "onset_of_direct_absorption_at_10_per_μm_eV": 2.22, "direct_absorption_at_589_nm_per_μm": 6.8, "efficiency_of_an_ideal_solar_cell_0.5_μm_thick_by_direct_absorption_percent": 29.1}, "structure": {"cell": {"a": 5.305, "c": 9.436}, "sites": [["Na", "2b", 0, 0, 0.25], ["Na", "4f", "1/3", "2/3", 0.5832], ["Sb", "2c", "1/3", "2/3", 0.25]], "relaxed_in": "r²SCAN+rVV10", "starting_structure": "a measured one from the Crystallography Open Database"}, "ground_state": {"method": "r²SCAN+rVV10", "program": "dft", "energy_above_hull_meV_per_atom": 0, "magnetic_order": "none"}, "notes_on_the_results": {"notes": ["Every transition is moved up by 0.06 eV, which makes the least direct gap 1.04 eV, as in HSE06. That is also its band gap.", "The transition across r²SCAN+rVV10's least direct gap, at Γ, is allowed: its Kane energy 2|p|²/m is 4.83 eV, as a mean over polarisations (7.2 across c and 0.00 along c). That is summed over the 2 transitions within about 0.03 eV of the lowest.", "Some polarisation reaches 1 per μm at 1.08 eV, and at 1.31 eV all of them do, a spread of 0.23 eV. By axis, it is first reached at 1.08 eV across c and 1.31 eV along c.", "Up to 8 eV, the mean ε₂, smoothed, has peaks of 13 at 2.7 eV and 11 at 4.1 eV.", "Light of 589 nm lies above the direct gap, so the index there is the real part of a complex one, which we haven't tested and which can change fast with the wavelength. The mean index rises by 0.8331 from 656 to 486 nm, for an Abbe number of 2.9, which doesn't count, since the crystal absorbs at or near those wavelengths.", "Sunlight (AM1.5G) offers 46.2 mA/cm² above the band gap of 1.04 eV, of which a film 500 nm thick on a mirror, with no reflection at its front, absorbs 42.4. With only the radiative loss of a perfect absorber with that gap, a film's efficiency would be 29.1%.", "Spin–orbit coupling, which is left out, narrows the least direct gap by 0.20 eV, and may move the onsets by as much. The absorption at 589 nm could then be much stronger."]}, "run_times": {"this_property": ["HSE06 single point with band energies (8 atoms, 75 k-points, bands at 3 k-points): 16 s on 16 vCPUs (AMD EPYC).", "r²SCAN+rVV10 single point with independent-particle optics, 2 runs (8 atoms, 196 k-points): 15 s (1 k-point for the optics, 14 empty bands) and 2.4 min (42 empty bands) on 4 vCPUs (Intel Xeon).", "Together these used 15 vCPU-minutes."]}}